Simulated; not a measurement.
{"formula": "Dy4GaSbS9", "space_group": "Aea2", "property": "the gap in a hybrid made for molecules, with unscreened exchange at long range", "method": {"name": "a long-range corrected hybrid, starting from the crystal as relaxed in r²SCAN", "program": "dft", "settings": {"hybrid": "CAM-B3LYP"}, "run_in": "CAM-B3LYP", "as_run": ["The DFT code calculated the crystal as relaxed in r²SCAN, with no atom moved, in CAM-B3LYP, which has 19% exact exchange at short range and 65% at long range, with parameters fitted to molecules."], "in_general": "CAM-B3LYP (Yanai et al., 2004) and LC-ωPBE (Vydrov and Scuseria, 2006) lack a crystal's screening. Spin–orbit coupling and zero-point motion are left out. Allowing for those, in our tests CAM-B3LYP's gaps were 1 to 3 eV too wide in semiconductors and main-group oxides, and LC-ωPBE's 4 to 5, reaching 5 and 7 with partly filled d shells. CAM-B3LYP was within about 1 eV in alkali halides and alkaline-earth fluorides. The DFT code gives the levels and the moments. Our own scripts find the band edges, taking levels between the k-mesh's points from a like hybrid of shorter range.", "caveats": ["The 4f electrons of Dy are held in the core, so these bands lack their levels, some of which may really lie inside a gap.", "Our PAW files hold the 4f electrons of Dy in the core, as those of a trivalent ion, so its 4f moments and levels are left out unless a method treats that shell by name."]}, "notes": ["The DFT code calculated the crystal as relaxed in r²SCAN, with no atom moved, in CAM-B3LYP, which has 19% exact exchange at short range and 65% at long range, with parameters fitted to molecules.", "The 4f electrons of Dy are held in the core, so these bands lack their levels, some of which may really lie inside a gap."], "values": {"band_gap_by_CAM-B3LYP_in_eV": 5.92}, "structure": {"cell": {"a": 13.488, "b": 13.842, "c": 14.099}, "sites": [["Dy", "8b", 0.0995, 0.1716, 0], ["Dy", "8b", 0.1039, 0.1093, 0.4534], ["Dy", "8b", 0.1865, 0.1659, 0.719], ["Dy", "8b", 0.1883, 0.3902, 0.4919], ["Ga", "8b", 0.0903, 0.3947, 0.2272], ["Sb", "8b", 0.1141, 0.4204, 0.7634], ["S", "4a", 0, 0, 0.0081], ["S", "4a", 0, 0, 0.6341], ["S", "8b", 0.014, 0.1928, 0.8197], ["S", "8b", 0.0695, 0.254, 0.575], ["S", "8b", 0.0819, 0.0945, 0.257], ["S", "8b", 0.0996, 0.4093, 0.9366], ["S", "8b", 0.1886, 0.3005, 0.1322], ["S", "8b", 0.1968, 0.4866, 0.316], ["S", "8b", 0.2442, 0.2321, 0.3873], ["S", "8b", 0.2464, 0.0578, 0.0713]], "relaxed_in": "r²SCAN", "starting_structure": "a measured one from the Crystallography Open Database"}, "notes_on_the_results": {"notes": ["Band gap (CAM-B3LYP): 5.92 eV, indirect, from a point near k = (0.35, 0.03, 0) to the zone-boundary point k = (0, 0, 1). The least direct gap is 5.96 eV, at a point near k = (0.28, 0.04, 0.06). r²SCAN's own gap is 2.61 eV, and its least direct gap is 2.66 eV. Here k is in the reciprocal axes of the conventional cell."]}, "run_times": {"this_calculation": ["CAM-B3LYP single point (60 atoms, 4 k-points): 4.1 min on 32 vCPUs (AMD EPYC).", "The DFT code, double-range-separated hybrid single point with band energies (60 atoms, 4 k-points, bands at 6 k-points): 15 min on 32 vCPUs (AMD EPYC).", "Together these used 10 vCPU-hours."]}}